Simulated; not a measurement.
{"formula": "Ba12MgZn5", "space_group": "Immm", "property": "electric field gradients and quadrupole couplings", "method": {"name": "r²SCAN", "program": "dft", "known_error": "In our tests on 74 crystals, none a known magnet or with a U, 83 quadrupole couplings lay typically 10% from the measured ones, but small ones can be far off, and in four salts with nearly degenerate d orbitals Fe's Mössbauer splittings were mostly 1.6 to 3 times too large."}, "notes": ["The gradients are for atoms at rest. Vzz is the tensor's principal value of largest size. A coupling is the size of eQVzz/h, for the isotope's tabulated quadrupole moment Q (Stone, IAEA, INDC(NDS)-0833, 2021). A site's number counts its element's sites in the structure's order.", "The gradients are those of the magnetic state, whose order, uneven filling of the orbitals or slight distortion can give a site a gradient or an asymmetry that the structure's symmetry forbids. Where it makes a site's atoms differ, the largest is given. An NQR line leaves out the hyperfine field of that order, which would split it.", "The remaining notes are on the crystal's structure and ground state.", "r²SCAN can give a metal moments that are too large, or that the real one lacks, and can choose the wrong order."], "caution": "Some of these results are doubtful; see the notes after them.", "structure": {"cell": {"a": 11.351, "b": 11.868, "c": 12.147}, "sites": [["Ba", "8l", 0, 0.1777, 0.265], ["Ba", "8m", 0.3187, 0, 0.1687], ["Ba", "8n", 0.2276, 0.3277, 0], ["Mg", "2a", 0, 0, 0], ["Zn", "2c", 0.5, 0.5, 0], ["Zn", "4h", 0, 0.3389, 0.5], ["Zn", "4j", 0.5, 0, 0.3963]], "relaxed_in": "r²SCAN", "starting_structure": "a calculated one from the Alexandria database"}, "values": {"sites": {"Ba1": {"Vzz_1e21_V_per_m2": 4.62, "asymmetry": 0.93, "isotope": "137Ba", "quadrupole_coupling_size_MHz": 26.4, "highest_NQR_line_MHz": 15.0}, "Ba2": {"Vzz_1e21_V_per_m2": -0.75, "asymmetry": 0.81, "isotope": "137Ba", "quadrupole_coupling_size_MHz": 4.3, "highest_NQR_line_MHz": 2.37}, "Ba3": {"Vzz_1e21_V_per_m2": -7.06, "asymmetry": 0.46, "isotope": "137Ba", "quadrupole_coupling_size_MHz": 40.3, "highest_NQR_line_MHz": 20.9}, "Mg": {"Vzz_1e21_V_per_m2": 0.91, "asymmetry": 0.32, "isotope": "25Mg", "quadrupole_coupling_size_MHz": 4.36, "highest_NQR_line_MHz": 1.28}, "Zn1": {"Vzz_1e21_V_per_m2": -3.3, "asymmetry": 0.57, "Vzz_axis": "along a", "isotope": "67Zn", "quadrupole_coupling_size_MHz": 9.75, "highest_NQR_line_MHz": 2.77}, "Zn2": {"Vzz_1e21_V_per_m2": 1.49, "asymmetry": 0.25, "Vzz_axis": "along b (towards a neighbouring Zn)", "isotope": "67Zn", "quadrupole_coupling_size_MHz": 4.4, "highest_NQR_line_MHz": 1.3}, "Zn3": {"Vzz_1e21_V_per_m2": -0.86, "asymmetry": 0.93, "Vzz_axis": "along c (towards a neighbouring Zn)", "isotope": "67Zn", "quadrupole_coupling_size_MHz": 2.54, "highest_NQR_line_MHz": 0.679}}}, "ground_state": {"method": "r²SCAN", "program": "dft", "energy_above_hull_meV_per_atom": 31, "magnetic_order": "ferromagnetic"}, "notes_on_the_results": {"notes": ["At Ba1, Ba2, Ba3 and Mg, a coarser mesh of k-points may change the gradient by up to a quarter, or by 0.04 × 10²¹ V/m² where it is small.", "Where the asymmetry is near 1, Vzz's sign and axis say little."]}, "run_times": {"this_property": ["r²SCAN single point with electric field gradients, 2 runs (18 atoms, spin-polarised): 3.2 min (108 k-points) and 3.3 min (256 k-points) on 16 vCPUs."]}}